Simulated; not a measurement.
{"property": "core-level binding energies and their shifts (XPS)", "surface": "hydroxylated α-Al₂O₃(0001), with 15.3 bridging OH per nm²", "species": "What this step leaves on the surface.", "step": "Inhibitor's displacement, on hydroxylated α-Al₂O₃(0001), with 15.3 bridging OH per nm²: first SiMe₃(NMe₂) binds at O–H and loses NMe₂ as HNMe₂; and in this step AlMe₃ monomer displaces the grafted silyl group, which leaves with Me", "equation": "O–SiMe₃* + AlMe₃ → O–AlMe₂* + SiMe₄", "notation": "A star marks what is bound to the surface. The atoms before a grafted atom count the surface's hydrogens that its ligands have taken, and it may be bonded to more. Me is methyl and NMe₂ is dimethylamido. AlMe₃ arrives as a monomer. Such compounds can form dimers or chains, and the energies leave out what it takes to part those.", "molecules": ["SiMe₃(NMe₂), (dimethylamino)trimethylsilane (DMATMS)", "AlMe₃, trimethylaluminium (TMA)"], "structure_from": "r²SCAN+rVV10 in our DFT code relaxed it, after a search with a learned potential. In that functional the step's energy is -1.39 eV, where a negative one is downhill. That doesn't show that the step occurs, and the product may have lower forms.", "series": ["Core levels after a step on several surfaces: first SiMe₃(NMe₂) binds at X–H and loses NMe₂ as HNMe₂; and in this step AlMe₃ monomer displaces the grafted silyl group, which leaves with Me, changing the surface", "Core levels after a step on hydroxylated α-Al₂O₃(0001), with 15.3 bridging OH per nm²: first SiMe₃(NMe₂) binds at O–H and loses NMe₂ as HNMe₂; and in this step a precursor of Al displaces the grafted silyl group, which leaves with Me, changing the rest of the precursor"], "slab": "The slab was cut from the bulk crystal, with 4 Al–O₃–Al layers, of which the lowest is held. Each outer Al was replaced by three H. Its back is bare and relaxed. Here its cell has 50 Al, 84 O, 26 H and 2 C in all, on 1.37 nm², which makes 0.73 of the added species per nm².", "definition": "A binding energy is the energy that takes one electron out of that atom's core shell, with the other electrons relaxed and the nuclei held, as in the main line of an X-ray photoelectron spectrum (XPS). It counts from the clean face's vacuum level, with the substrate's own lines held where they are on the clean face, as spectra are aligned in practice. A measured spectrum counts from the sample's Fermi level, and so lies several eV lower, so it's the distances between the lines here, the substrate's included, that compare with one. A shift is this line less the other, so that a positive one is a higher binding energy. Its initial-state part is the change in the depth of the shell's Kohn–Sham level without a hole, and its final-state part is the rest, which is negative where the hole is better screened. Satellites, multiplets and vibrations are left out.", "method": "Plane-wave PAW DFT in VASP 6.6.1, in r²SCAN, HSE06 and PBEsol, all on that one structure, with a cutoff of 450 eV, real-space projectors, Gaussian smearing of 0.05 eV, the Γ point, and the Coulomb kernel cut off across the vacuum. The PAW files are Al_GW, O, H and C. Each energy is the difference of two self-consistent total energies, with and without the hole (ΔSCF). The hole is spherical and has no spin, and the rest of the core is frozen. The runs have no spin. The electron leaves the slab. Our own classical correction turns the thin slab, with a hole in every cell, into a thick solid with one hole. It treats the hole as a charge in a layered dielectric (after Komsa and Pasquarello, Phys. Rev. Lett. 110, 095505, 2013), whose permittivity is the slab's own answer to a field in r²SCAN. With a hole the bands' fillings are held, with few or no empty bands, so VASP's warnings of too few bands and of their order are expected. The energy is minimised until a step gains under 3 meV, or for at most 16 steps (twice, if those still gain over 30), in PBEsol from the ground state's orbitals, and then in each other functional from the last one's. That aims at the state which grows out of the ground state, though where the hole pulls an empty level down, electrons can drift into it. Charges are Bader's, from critic2, and count the hole's own. They're only a rough guide to a shift, since a hole makes its atom's basin swell, and the border between two atoms of one element moves easily. So a species' gain of Bader electrons overstates what the hole draws from the slab, most of all where its atom is bonded to the surface. A bond here is a distance within about 0.4 Å of the sum of two covalent radii. For H that is 0.3 Å, so a line's fragment may be named without an H that bridges to the surface.", "scale": "The calculation gives only differences, so each functional is made to match one measured line of each element, which no shift depends on: Al 2p3/2 at 72.7 eV from the Fermi level in aluminium (as given by Preobrajenski et al., 2021), with HSE06 made to match r²SCAN on AlCl3 gas instead; C 1s at 290.84 eV in CH4 gas (as given by Wang and Chong, 2025); O 1s at 539.9 eV in H2O gas (as given by Ozaki et al., 2016). ", "known_errors": "Our lab check was on OH, water and small molecules on oxides, half of them on TiO₂. r²SCAN missed 14 measured shifts between two lines of one element in one sample by 0.30 eV on average, or 11% of their mean size (HSE06 by 0.31 eV and PBEsol by 0.29 eV), and by 1.1 at most, and had the right sign in 14 of the 14 of 0.2 eV or more. It missed 4 distances between lines of unlike elements by 0.34 eV on average, or 0.16% (HSE06 by 0.26 eV and PBEsol by 0.53 eV), and by 0.5 at most. That met our own marks. It had no case like this one, with such a species on this sort of substrate, so these values' errors may be larger. The scale of Al is set in a metallic crystal, and carries over to other materials less well. On such scales r²SCAN's binding energies of gases were off from measurements by -0.1 to +0.1 eV for Sn, -1.2 to -0.3 eV for Ti, -1.1 to -0.3 eV for Cr, +0.3 to +0.4 eV for Fe and +0.2 to +0.9 eV for Co (at most 0.3%), and no other element was tested. A distance between such a line and another element's has that error too, and shifts between like compounds should be surer. On the molecules by which we chose the PAW files, r²SCAN's shifts differed on average from those of all-electron PySCF, whose whole core relaxes, by 0.15 eV for Al (6%; 6 molecules; 0.09 eV in the final-state part alone), 0.05 eV for C (1%; 10 molecules; 0.03 eV in the final-state part alone) and 0.03 eV for O (2%; 8 molecules; 0.05 eV in the final-state part alone). In tests on a few insulators and semiconductors, a line moved by 0.03 eV on average and 0.16 at most with the holes twice as far apart, at the same coverage (21 holes, in PBEsol); by 0.03 eV on average and 0.10 at most with a thicker slab (9 holes, in PBEsol); by 0.01 eV on average and 0.08 at most with a finer k-mesh (15 holes, in PBEsol); by 0.03 eV on average and 0.13 at most with a cutoff of 600 eV and exact projectors (9 holes, in r²SCAN). Between our thin slabs of one compound, the distance of the substrate's own lines from each other varies by up to about 0.4 eV (0.7 in SrTiO₃). No shift of a surface species from a free molecule was checked against measurements, and such a one also has the error of the face's vacuum level. The lines are for this coverage, and include the field of the species in the other cells. In three PBEsol tests outside metals, a quarter of the coverage moved a line by 0.14 to 0.37 eV, or 14 to 27% of the species' change to the vacuum level. A line also depends on its structure: bonds 0.02 Å shorter moved one molecule's Hf 4f by 0.22 eV.", "doubts_on_the_structure": ["Each line's atom is described by its bonds in the structure that was used."], "substrate": {"about": "Its own lines are of a hole on one atom near the clean slab's middle, which is only 4 Å under its outermost atoms, moved by their initial-state shifts to the mean of that element's atoms there.", "binding_energy_eV": {"Al 2p3/2": {"r²SCAN": 77.52, "HSE06": 77.42, "PBEsol": 77.28}, "O 1s": {"r²SCAN": 534.24, "HSE06": 534.16, "PBEsol": 534.34}}, "standard_deviation_of_those_atoms'_levels_in_r²SCAN_eV": {"Al": 0.13, "O": 0.04}, "electronic_permittivity_in_the_slab's_middle_in_r²SCAN": 3.1, "change_of_the_vacuum_level_from_the_clean_face's_in_r²SCAN_eV": 0.58}, "lines": [{"line": "Al 2p3/2", "atom": "Al1", "which_is": "Al in C2H6Al, bonded to 2 C, and to 2 O of the surface", "atoms_like_it_with_itself": 1, "bond_lengths_ang": {"C": [1.99, 2.01], "surface O": [1.78, 1.89]}, "height_over_the_clean_face's_outermost_heavy_atom_ang": 1.4, "binding_energy_eV": {"r²SCAN": 77.24, "HSE06": 77.16, "PBEsol": 77.13}, "shifts": [{"from": "the substrate's own line", "eV": {"r²SCAN": -0.28, "HSE06": -0.25, "PBEsol": -0.15}, "initial-state_part_in_r²SCAN_eV": -0.48, "final-state_part_in_r²SCAN_eV": 0.2}, {"from": "free AlMe3's Al bonded to 3 C", "eV": {"r²SCAN": -2.1, "HSE06": -2.14, "PBEsol": -2.19}, "initial-state_part_in_r²SCAN_eV": -1.06, "final-state_part_in_r²SCAN_eV": -1.04}], "in_r²SCAN": {"bader_charge_without_and_with_the_hole_e": [2.38, 2.58], "species'_gain_of_bader_electrons_with_the_hole": 0.27, "correction_for_the_hole's_images_already_included_eV": 2.42}}, {"line": "C 1s", "atom": "C2", "which_is": "C in C2H6Al, bonded to 3 H and Al", "atoms_like_it_with_itself": 2, "bond_lengths_ang": {"H": [1.09, 1.1, 1.1], "Al": [1.99]}, "height_over_the_clean_face's_outermost_heavy_atom_ang": 2.6, "binding_energy_eV": {"r²SCAN": 287.61, "HSE06": 287.63, "PBEsol": 287.71}, "shifts": [{"from": "free AlMe3's C bonded to 3 H and Al", "eV": {"r²SCAN": -1.84, "HSE06": -1.85, "PBEsol": -1.84}, "initial-state_part_in_r²SCAN_eV": -0.96, "final-state_part_in_r²SCAN_eV": -0.88}], "in_r²SCAN": {"bader_charge_without_and_with_the_hole_e": [-0.7, -1.35], "species'_gain_of_bader_electrons_with_the_hole": 0.1, "correction_for_the_hole's_images_already_included_eV": 2.54}}, {"line": "O 1s", "atom": "O3", "which_is": "surface O bonded to H and Al, and to Al of the species", "atoms_like_it_with_itself": 1, "bond_lengths_ang": {"H": [0.99], "Al": [1.88], "species Al": [1.89]}, "hydrogen_bonds": ["donated to O, 1.83 Å from the H", "donated to O, 2.24 Å from the H"], "height_over_the_clean_face's_outermost_heavy_atom_ang": 0.2, "binding_energy_eV": {"r²SCAN": 536.17, "HSE06": 536.09, "PBEsol": 536.12}, "shifts": [{"from": "the substrate's own line", "eV": {"r²SCAN": 1.93, "HSE06": 1.93, "PBEsol": 1.78}, "initial-state_part_in_r²SCAN_eV": 1.41, "final-state_part_in_r²SCAN_eV": 0.52}], "in_r²SCAN": {"bader_charge_without_and_with_the_hole_e": [-1.56, -0.98], "correction_for_the_hole's_images_already_included_eV": 2.24}}, {"line": "O 1s", "atom": "O4", "which_is": "surface O bonded to 2 Al, and to Al of the species", "atoms_like_it_with_itself": 1, "bond_lengths_ang": {"Al": [1.8, 1.89], "species Al": [1.78]}, "hydrogen_bonds": ["accepted from O, 2.25 Å from the H"], "height_over_the_clean_face's_outermost_heavy_atom_ang": 0.1, "binding_energy_eV": {"r²SCAN": 534.07, "HSE06": 533.99, "PBEsol": 534.17}, "shifts": [{"from": "the substrate's own line", "eV": {"r²SCAN": -0.17, "HSE06": -0.17, "PBEsol": -0.18}, "initial-state_part_in_r²SCAN_eV": -0.47, "final-state_part_in_r²SCAN_eV": 0.3}], "in_r²SCAN": {"bader_charge_without_and_with_the_hole_e": [-1.65, -0.94], "correction_for_the_hole's_images_already_included_eV": 2.24}}], "agreement_of_the_functionals": {"shifts_whose_sign_they_agree_on": 5, "shifts_whose_sign_they_disagree_on": 0, "their_mean_span": "0.08 eV, or 6% of the shifts' mean size"}, "clean_face's_top_atoms'_binding_energies_in_r²SCAN_eV": ["O bonded to H and 2 Al, 0.0 Å deep: 535.89", "Al bonded to 6 O, 0.9 Å deep: 77.47", "Al bonded to 6 O, 1.2 Å deep: 77.80", "O bonded to 4 Al, 2.2 Å deep: 534.48"], "structure": {"about": "In Å, with z along the outward normal. The atoms with lines are numbered, and the rest of the species and the slab's nearest atoms follow.", "cell_ang": [[12.576, 0.0, 0.0], [-6.288, 10.891, 0.0], [0.0, 0.0, 21.0]], "atoms": ["Al1 0.00 0.00 0.00", "C2 1.26 0.96 1.20", "O3 0.91 -1.10 -1.24", "O4 -0.75 0.82 -1.39", "C -1.26 -1.03 1.18", "H -2.32 -0.77 1.09", "H -0.98 -0.77 2.21", "H -1.19 -2.12 1.12", "H 1.10 0.66 2.24", "H 2.33 0.77 1.00", "H 1.12 2.05 1.18", "H 1.77 -0.62 -1.37", "Al 0.23 2.02 -2.31", "Al 1.14 -2.62 -2.33", "Al -0.70 -0.50 -2.75", "H -1.74 -1.35 -0.64", "H 2.01 1.76 -0.64", "H -2.99 1.08 -1.42", "O 0.54 0.59 -3.62", "O -1.80 -1.54 -1.59", "O 2.70 -3.10 -1.52", "O 1.83 1.61 -1.57", "O 3.60 -0.61 -1.47", "O 2.26 -1.64 -3.57", "H 2.90 -2.92 -0.60", "O -0.21 -2.11 -3.57", "O 0.02 -3.73 -1.44", "O -1.13 2.51 -3.60", "O -0.16 3.57 -1.44", "O -2.25 -0.09 -3.64", "H 3.98 -0.89 -0.63", "H -4.10 -2.45 -0.63", "O -2.70 3.13 -1.51", "O -3.75 0.47 -1.46", "H 0.40 -4.02 -0.61"]}, "run_times": ["the ground state of a slab in VASP, in PBEsol and then r²SCAN and then HSE06, with its answer to a field (162 atoms): 1,873 s on 16 vCPUs (Intel Xeon).", "a core hole of a slab in VASP, in PBEsol and then r²SCAN and then HSE06, 4 runs (162 atoms): 916 to 1,424 s each on 16 vCPUs (AMD EPYC, Intel Xeon)."]}